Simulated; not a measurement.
{"formula": "La7PdCl12", "space_group": "P-1", "property": "effective masses", "method": {"name": "r²SCAN+rVV10 without spin–orbit coupling or phonons, as the bare bands' conductivity masses, averaged over each edge's carriers at 300 K", "program": "The DFT code and BoltzTraP2 26.3.1", "known_error": "We have no test on magnets, whose masses depend strongly on the functional."}, "notes": ["A carrier's mass is the harmonic mean over directions.", "The distance to the next band is the least at one k-point, among the states within 0.1 eV of the edge.", "A density-of-states mass is that of one band with both spins which would hold as many carriers.", "The moments are held in their order, which a real crystal may have lost at 300 K. Another order, even of nearly the same energy, can halve or double a heavy mass.", "Coordinates of k are in the reciprocal axes of the conventional cell.", "The remaining notes are on the crystal's structure and ground state.", "r²SCAN+rVV10 can choose the wrong magnetic order, or give one to a crystal that really has none."], "caution": "Some of these results are doubtful; see the notes after them.", "structure": {"cell": {"a": 9.303, "b": 9.561, "c": 14.44, "alpha": 93.12, "beta": 92.83, "gamma": 112.38}, "sites": [["La", "2i", 0.1012, 0.0002, 0.7966], ["La", "2i", 0.1441, 0.3472, 0.0184], ["La", "2i", 0.1993, 0.5094, 0.4004], ["La", "2i", 0.2802, 0.9917, 0.0614], ["La", "2i", 0.2857, 0.2744, 0.2337], ["La", "2i", 0.3663, 0.4385, 0.6591], ["La", "2i", 0.3822, 0.15, 0.4439], ["Pd", "1a", 0, 0, 0], ["Pd", "1h", 0.5, 0.5, 0.5], ["Cl", "2i", 0.0014, 0.6661, 0.7997], ["Cl", "2i", 0.0745, 0.4193, 0.5813], ["Cl", "2i", 0.0838, 0.1766, 0.3904], ["Cl", "2i", 0.1632, 0.6651, 0.0411], ["Cl", "2i", 0.1909, 0.9451, 0.2532], ["Cl", "2i", 0.2043, 0.3323, 0.8266], ["Cl", "2i", 0.2777, 0.1149, 0.6298], ["Cl", "2i", 0.3233, 0.8295, 0.4682], ["Cl", "2i", 0.3774, 0.6067, 0.2413], ["Cl", "2i", 0.4004, 0.0155, 0.8807], ["Cl", "2i", 0.4198, 0.7559, 0.7054], ["Cl", "2i", 0.4411, 0.3236, 0.058]], "relaxed_in": "r²SCAN+rVV10", "starting_structure": "a calculated one from the Alexandria database"}, "values": {"electron_mass_mₑ": 2.6, "electron_masses_by_direction_mₑ": {"at 8° from [111]": 1.3, "at 19° from [1−10]": 3.8, "at 23° from [11−1]": 8.0}, "electron_density_of_states_mass_mₑ": 2.5, "effective_density_of_conduction_states_at_300_K_per_cm3": 1e+20, "conduction_bottom_at": "near k = (−0.43, 0.35, 0.08)", "distance_to_the_next_conduction_band_of_its_spin_eV": 0.0, "distance_to_the_conduction_bottom_of_the_other_spin_eV": 0.08, "hole_mass_mₑ": 2.2, "hole_masses_by_direction_mₑ": {"at 20° from [1−11]": 2.0, "at 9° from [011]": 2.1, "at 15° from [110]": 2.8}, "hole_density_of_states_mass_mₑ": 2.4, "effective_density_of_valence_states_at_300_K_per_cm3": 9.1e+19, "valence_top_at": "zone-boundary point k = (0.5, 0, −0.5)", "distance_to_the_next_valence_band_of_its_spin_eV": 0.03, "distance_to_the_valence_top_of_the_other_spin_eV": 0.09}, "ground_state": {"method": "r²SCAN+rVV10", "program": "dft", "energy_above_hull_meV_per_atom": 75, "magnetic_order": "ferromagnetic", "kind_of_order_is_decided_in_this_method": false}, "notes_on_the_results": {"notes": ["HSE06 puts the valence top at zone-boundary point k = (0, 0, 0.5), so the holes' masses may differ from these.", "The remaining notes are on the crystal's structure and ground state.", "The crystal's relaxation began in space group R-3 with 20 atoms in the primitive cell, and didn't keep that symmetry.", "The magnetic order is undecided, since an order that lay near or below parallel spins in rougher runs has no final run on this structure.", "In r²SCAN+rVV10, a gap as narrow as this crystal's is often half the real one, or less."]}, "run_times": {"this_property": ["r²SCAN+rVV10 single point with band energies, 7 runs (40 atoms, 40 k-points, spin-polarised): from 1.7 min (bands at 2 k-points) to 14 min (bands at 263 k-points) on 16 vCPUs (Intel Xeon), summing to 54 min.", "BoltzTraP2, band interpolation and Boltzmann transport (40 atoms, 18 bands, 540 irreducible k-points): 23 s on 4 vCPUs (AMD EPYC).", "Together these used 14 vCPU-hours."]}}